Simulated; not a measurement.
{"formula": "Cu6Au2Zn3", "space_group": "P-1", "property": "orbital make-up of the electronic states", "method": {"name": "r²SCAN, with Löwdin's projections of the states", "program": "our DFT code", "known_error": "In our tests on 61 crystals, our DFT code and VASP agreed within 0.05 eV on a centre and 1 point on a share nine times in ten, but another choice of orbitals often changes a share by 10 to 60% of itself, and typically moves a centre by 0.1 eV, or by 0.3 for an early metal's d and 0.7 for a metal's p."}, "notes": ["Our DFT code projects the states on free atoms' orbitals, made orthogonal by Löwdin's method, and our own script averages over energy, so counts and shares are approximate.", "A shell's centre is the mean energy of the middle 80% of its filled states, over all its element's atoms, and its marks are the means around their 10% and 90% points. Its count includes its share of the bonds, so a formally empty shell has one too.", "In our tests against measurement (in arXiv:1505.05245 and arXiv:2007.11150), r²SCAN put the d states of Zn and Cd 1.6 to 3.2 eV too high.", "Energies are from the Fermi level, and states are counted down to −12 eV, or −17 for Zn 3d. A shell may have gaps between its marks, so its centre is a mean and needn't be a level. Weight in a distant band can pull a mark far out, and the centre too.", "Densities of states are of both spins, and are converged to about 5%, except beside narrow peaks and in dips. Those at the Fermi level are averaged over about 0.1 eV, so beside a steep edge they take in its tail.", "These states are calculated without spin–orbit coupling, which would split Au 5d."], "caution": "Some of these results are doubtful; see the notes after them.", "structure": {"cell": {"a": 4.846, "b": 4.914, "c": 6.374, "alpha": 94.22, "beta": 98.14, "gamma": 94.39}, "sites": [["Cu", "2i", 0.1261, 0.8581, 0.6322], ["Cu", "2i", 0.1378, 0.4865, 0.1892], ["Cu", "2i", 0.4434, 0.7445, 0.9742], ["Au", "2i", 0.3109, 0.3803, 0.643], ["Zn", "1a", 0, 0, 0], ["Zn", "2i", 0.3578, 0.0264, 0.3172]], "relaxed_in": "r²SCAN", "starting_structure": "a calculated one from the Alexandria database"}, "values": {"filled_shells": {"Cu 3d": {"electrons_per_atom": 9.8, "centre_eV": -2.89, "lower_mark_eV": -4.4, "upper_mark_eV": -1.9}, "Au 5d": {"electrons_per_atom": 9.8, "centre_eV": -4.86, "lower_mark_eV": -6.3, "upper_mark_eV": -2.5}, "Zn 3d": {"electrons_per_atom": 10.0, "centre_eV": -7.7, "lower_mark_eV": -8.2, "upper_mark_eV": -6.9}}, "states_at_the_fermi_level_per_eV_per_atom": 0.34, "mean_states_per_eV_per_atom_in_ranges_from_the_fermi_level": {"−1.5 to 0 eV": 0.35, "−0.3 to 0 eV": 0.31, "0 to 0.3 eV": 0.31, "0 to 1.5 eV": 0.24}, "shares_at_the_fermi_level_percent": {"Cu 3d": 17, "Au 5d": 4, "Zn 3d": 1, "the rest": 78}, "states_at_the_fermi_level_per_eV_per_atom_of_its_element": {"Cu 3d": 0.11, "Au 5d": 0.081, "Zn 3d": 0.008}}, "ground_state": {"method": "r²SCAN", "program": "our DFT code", "energy_above_hull_meV_per_atom": 92, "magnetic_order": "none"}, "notes_on_the_results": {"notes": ["Within 1.5 eV of the Fermi level the density of states, per eV and atom and averaged over about 0.1 eV, is highest (0.48) at the lower end of that range. Within 1.5 eV of the Fermi level it is lowest (0.19) at +1.40 eV.", "The rest of the states lies in shells that aren't named, such as most elements' outer s, or in no orbital, as between the atoms. At the Fermi level it is so large that the named shells are a poor description. Most metals' empty p shells aren't projected on, so their neighbours' counts and shares take in part of that weight."]}, "run_times": {"this_property": ["Our DFT code, r²SCAN single point with density of states (11 atoms, 336 k-points, 2,156-point k-mesh for the density of states): 3.2 min on 16 vCPUs (Intel Xeon)."]}}